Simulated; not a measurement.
{"formula": "Co3Al", "space_group": "Fm-3m", "property": "orbital make-up of the electronic states", "method": {"name": "r²SCAN, with Löwdin's projections of the states", "program": "our DFT code", "known_error": "In our tests on 61 crystals, our DFT code and VASP agreed within 0.05 eV on a centre and 1 point on a share nine times in ten, but another choice of orbitals often changes a share by 10 to 60% of itself, and typically moves a centre by 0.1 eV, or by 0.3 for an early metal's d and 0.7 for a metal's p."}, "notes": ["Our DFT code projects the states on free atoms' orbitals, made orthogonal by Löwdin's method, and our own script averages over energy, so counts and shares are approximate.", "A shell's centre is the mean energy of the middle 80% of its filled states, over all its element's atoms, and its marks are the means around their 10% and 90% points. Its count includes its share of the bonds, so a formally empty shell has one too.", "Energies are from the Fermi level, and states are counted down to −12 eV, or −17 for Al 3p. A shell may have gaps between its marks, so its centre is a mean and needn't be a level. Weight in a distant band can pull a mark far out, and the centre too.", "Densities of states are of both spins, and are converged to about 5%, except beside narrow peaks and in dips. Those at the Fermi level are averaged over about 0.1 eV, so beside a steep edge they take in its tail.", "The rest of the states lies in shells that aren't named, such as most elements' outer s, or in no orbital, as between the atoms. Most metals' empty p shells aren't projected on, so their neighbours' counts and shares take in part of that weight.", "The remaining notes are on the crystal's structure and ground state.", "r²SCAN puts the magnetic metals Cr, Fe and Co too low in energy beside many of their compounds, so one that has been made can seem unstable, most of all where that element is among its competing phases.", "r²SCAN can give a metal moments that are too large, or that the real one lacks, and can choose the wrong order."], "caution": "The crystal's structure or ground state is in some doubt; see the notes after the results.", "values": {"filled_shells": {"Co 3d": {"electrons_per_atom": 7.8, "centre_eV": -2.91, "lower_mark_eV": -5.0, "upper_mark_eV": -1.0}, "Al 3p": {"electrons_per_atom": 2.7, "centre_eV": -4.15, "lower_mark_eV": -7.2, "upper_mark_eV": -1.2}}, "states_at_the_fermi_level_per_eV_per_atom": 0.71, "mean_states_per_eV_per_atom_in_ranges_from_the_fermi_level": {"−1.5 to 0 eV": 0.78, "−0.3 to 0 eV": 0.53, "0 to 0.3 eV": 0.94, "0 to 1.5 eV": 0.85}, "shares_at_the_fermi_level_percent": {"Co 3d": 85, "Al 3p": 8, "the rest": 7}, "states_at_the_fermi_level_per_eV_per_atom_of_its_element": {"Co 3d": 0.81, "Al 3p": 0.23}}, "structure": {"cell": {"a": 5.656}, "sites": [["Co", "4a", 0, 0, 0], ["Co", "8c", 0.25, 0.25, 0.25], ["Al", "4b", 0.5, 0.5, 0.5]], "relaxed_in": "r²SCAN", "starting_structure": "a calculated one from the Alexandria database"}, "ground_state": {"method": "r²SCAN", "program": "our DFT code", "energy_above_hull_meV_per_atom": 43, "magnetic_order": "ferromagnetic"}, "notes_on_the_results": {"notes": ["Within 1.5 eV of the Fermi level the density of states, per eV and atom and averaged over about 0.1 eV, is highest (1.56) at +0.40 eV. It stays above half of that from +0.08 to +0.83 eV. Within 1.5 eV of the Fermi level it is lowest (0.26) at +1.45 eV.", "The remaining notes are on the crystal's structure and ground state.", "Learned potentials relaxed some other structures of this formula and put them higher, and DFT didn't calculate them, so one may still be lower."]}, "run_times": {"this_property": ["Our DFT code, r²SCAN single point with density of states (4 atoms, 11×11×11 k-mesh, 20×20×20 k-mesh for the density of states, spin-polarised): 21 s on 4 vCPUs (AMD EPYC)."]}}